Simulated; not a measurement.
{"formula": "BaCaTi2O6", "space_group": "Amm2", "property": "electronic permittivity and Born charges", "method": {"name": "HSE06 perturbation theory, with the ions held, on the structure from r²SCAN", "program": "dft", "known_error": "In our tests of HSE06 on 19 crystals without moments, the electronic permittivity was typically 2% from the measured one, and at worst 35% too low."}, "notes": ["The indices and the reflectance, at normal incidence, hold well below the gap and above the vibrations, and the polarisability is by Clausius and Mossotti's relation. A single permittivity is a mean over directions, and the single index and the reflectance follow from the mean electronic permittivity. The principal indices are listed lowest first, and the birefringence is their spread.", "Tensors have x along a and y in the plane of a and b, and a Born tensor is that of the atom at its site's listed position, with a row for each direction of the field. An element's sites are numbered in the structure's order.", "The structure's stability wasn't tested in HSE06.", "The remaining notes are on the crystal's structure and ground state.", "The gap in r²SCAN is typically 20 to 30% too narrow, by our tests."], "caution": "Some of these results are doubtful; see the notes after them.", "values": {"electronic_permittivity": 4.45, "refractive_index": 2.11, "principal_refractive_indices": [2.046, 2.139, 2.146], "birefringence": 0.1, "reflectance_below_the_gap": 0.127, "electronic_polarisability_Å3_per_formula_unit": 16.3, "electronic_permittivity_tensor": [[4.6, 0, 0], [0, 4.57, 0], [0, 0, 4.18]], "born_charges_e": [{"site": "Ba", "mean": 2.73, "tensor": [[2.7, 0, 0], [0, 2.44, 0], [0, 0, 3.06]]}, {"site": "Ca", "mean": 2.54, "tensor": [[2.41, 0, 0], [0, 2.55, 0], [0, 0, 2.64]]}, {"site": "Ti", "mean": 5.45, "tensor": [[6.0, 0, 0], [0, 5.97, -0.57], [0, -0.17, 4.36]]}, {"site": "O1", "mean": -2.87, "tensor": [[-2.14, 0, 0], [0, -4.68, 0], [0, 0, -1.79]]}, {"site": "O2", "mean": -2.95, "tensor": [[-1.85, 0, 0], [0, -5.11, 0], [0, 0, -1.9]]}, {"site": "O3", "mean": -2.88, "tensor": [[-4.95, 0, 0], [0, -1.94, -0.17], [0, -0.08, -1.75]]}, {"site": "O4", "mean": -2.29, "tensor": [[-1.61, 0, 0], [0, -1.64, -0.1], [0, -0.17, -3.62]]}]}, "structure": {"cell": {"a": 3.828, "b": 7.652, "c": 8.689}, "sites": [["Ba", "2a", 0, 0, 0], ["Ca", "2a", 0, 0, 0.4378], ["Ti", "4e", 0.5, 0.2386, 0.7302], ["O", "2b", 0.5, 0, 0.2481], ["O", "2b", 0.5, 0, 0.7929], ["O", "4d", 0, 0.2444, 0.271], ["O", "4e", 0.5, 0.213, 0.5264]], "relaxed_in": "r²SCAN", "starting_structure": "a calculated one, made by putting other elements into a structure from the Materials Project or the Crystallography Open Database and relaxing it with the learned potential PET-OMat"}, "ground_state": {"method": "r²SCAN", "program": "dft", "energy_above_hull_meV_per_atom": 31, "magnetic_order": "none"}, "notes_on_the_results": {"notes": ["Those differ slightly, which adds to the error of any difference between the runs, and can by itself fail a check.", "The field's first k-mesh was too coarse, so HSE06's response is from a finer one."]}, "run_times": {"this_property": ["HSE06 single point (10 atoms, 24 k-points): 12 s on 16 vCPUs (Intel Xeon).", "HSE06 DFPT permittivity and Born charges with their ground state (10 atoms, 24 k-points): 3.3 min on 16 vCPUs (AMD EPYC).", "HSE06 DFPT permittivity and Born charges with their ground state (10 atoms, 90 k-points, further k-points of its own for the field's response): 30 s on 16 vCPUs (AMD EPYC).", "Together these used 64 vCPU-minutes."]}}